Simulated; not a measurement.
{"formula": "CsTiCl3", "space_group": "C2/m", "property": "phonon spectrum", "method": {"name": "harmonic phonons by finite displacements in r²SCAN+U+rVV10", "program": "The DFT code for the forces and phonopy 4.13 for the interpolation, with our own scripts for the force constants and sums", "known_error": "In our tests of r²SCAN on magnetic insulators, mostly with a U, the highest optical frequency at Γ, without any longitudinal shift, was typically 1% from the measured one and at worst 35% (17 crystals), and the entropy, which lacks the spins' part, up to 22% too low (4)."}, "notes": ["The force constants are from frozen waves at 8 distinct wavevectors, on a superlattice that is at least 14 Å across.", "Its magnetic state has less symmetry than its space group, as has any distortion that comes with it, which can split modes, and where it makes two kinds of one named point, the softer is listed.", "The sums over the modes are given whether or not the crystal survives to each temperature, and leave out anharmonicity, thermal expansion and the spins' part.", "An instability between the calculated wavevectors could be missed, as could a weak one to a uniform strain.", "The Debye temperature is that of a Debye spectrum with the same mean frequency, and can lie far from the usual one, which rests on the sound waves.", "Wavevectors q are in the reciprocal axes of the conventional cell.", "The remaining notes are on the crystal's structure and ground state.", "In our tests on five chlorides and bromides, the gap in r²SCAN with a U was up to 1.5 eV too narrow.", "r²SCAN+U+rVV10 can choose the wrong magnetic order, or give one to a crystal that really has none.", "With a U, an order of the d orbitals can distort a crystal far more than it really does."], "caution": "Some of these results are doubtful; see the notes after them.", "values": {"has_imaginary_modes": false, "highest_frequency_cm-1": 319, "optical_frequencies_at_gamma_cm-1": [41, 41, 41, 41, 41, 45, 46, 50, 53, 55, 71, 72, 73, 74, 76, 76, 78, 93, 96, 113, 119, 121, 124, 125, 127, 133, 134, 147, 148, 149, 150, 150, 151, 156, 173, 175, 177, 178, 180, 205, 208, 209, 230, 233, 238, 238, 246, 255, 265, 267, 270, 274, 292, 297, 299, 300, 312], "frequencies_at_zone_boundary_cm-1": {"q = (0, 0, 1/2)": [18, 18, 19, 19, 39, 40, 43, 44, 51, 51, 52, 54, 71, 71, 72, 73, 78, 78, 79, 79, 96, 98, 101, 101, 105, 111, 141, 145, 145, 146, 146, 146, 147, 148, 150, 155, 156, 158, 164, 164, 195, 197, 197, 198, 212, 221, 247, 247, 247, 248, 251, 253, 283, 284, 288, 290, 292, 293, 307, 310], "q = (1, 0, 0)": [26, 37, 37, 40, 41, 43, 44, 47, 47, 57, 60, 60, 70, 71, 73, 74, 76, 81, 84, 84, 104, 107, 115, 117, 121, 125, 126, 126, 134, 139, 142, 145, 145, 149, 151, 153, 157, 168, 175, 178, 185, 187, 204, 206, 224, 225, 232, 233, 238, 245, 250, 265, 274, 275, 278, 286, 289, 297, 300, 317], "q = (1/2, 1/2, 0)": [26, 37, 40, 40, 41, 42, 46, 49, 49, 57, 60, 60, 69, 73, 74, 76, 76, 81, 84, 86, 104, 107, 115, 117, 122, 124, 126, 129, 135, 137, 141, 143, 145, 150, 152, 152, 156, 168, 178, 179, 185, 185, 204, 207, 224, 225, 232, 233, 239, 245, 249, 266, 270, 274, 281, 285, 288, 294, 302, 319], "q = (1, 0, 1/2)": [37, 38, 39, 39, 40, 41, 46, 46, 57, 58, 65, 65, 67, 68, 70, 70, 74, 75, 88, 88, 99, 103, 104, 107, 114, 119, 139, 141, 142, 143, 145, 147, 147, 149, 150, 152, 156, 156, 169, 170, 197, 197, 203, 204, 209, 217, 241, 244, 247, 252, 254, 254, 261, 267, 284, 292, 294, 295, 304, 307], "q = (1/2, 1/2, 1/2)": [37, 38, 40, 41, 41, 42, 48, 49, 57, 58, 64, 65, 67, 68, 71, 72, 75, 75, 89, 90, 100, 103, 103, 108, 115, 119, 140, 141, 142, 142, 146, 148, 148, 149, 151, 155, 155, 161, 166, 166, 195, 197, 206, 206, 209, 217, 241, 244, 247, 247, 252, 257, 261, 268, 283, 289, 296, 297, 301, 309]}, "dispersion_cm-1": {"(ζ, 0, 0)": {"ζ = 0": [0, 0, 0, 41, 41, 41, 41, 41, 45, 46, 50, 53, 55, 71, 72, 73, 74, 76, 76, 78, 93, 96, 113, 119, 121, 124, 125, 127, 133, 134, 147, 148, 149, 150, 150, 151, 156, 173, 175, 177, 178, 180, 205, 208, 209, 230, 233, 238, 238, 246, 255, 265, 267, 270, 274, 293, 297, 299, 300, 312], "ζ = 1/2*": [16, 23, 40, 41, 42, 43, 44, 44, 46, 51, 53, 53, 56, 71, 73, 75, 78, 79, 80, 81, 98, 102, 116, 117, 119, 125, 125, 127, 134, 135, 146, 147, 148, 148, 150, 153, 156, 170, 175, 178, 181, 183, 204, 207, 217, 227, 233, 235, 238, 246, 252, 265, 271, 274, 274, 291, 297, 297, 302, 310], "ζ = 1": [26, 37, 37, 40, 41, 43, 44, 47, 47, 57, 60, 60, 70, 71, 73, 74, 76, 81, 84, 84, 104, 107, 115, 117, 121, 125, 126, 126, 134, 139, 142, 145, 145, 149, 151, 153, 157, 168, 175, 178, 185, 187, 204, 206, 224, 225, 232, 233, 238, 245, 250, 265, 274, 275, 278, 286, 289, 297, 300, 317]}, "(0, ζ, 0)": {"ζ = 0": [0, 0, 0, 41, 41, 41, 41, 41, 45, 46, 50, 53, 55, 71, 72, 73, 74, 76, 76, 78, 93, 96, 113, 119, 121, 124, 125, 127, 133, 134, 147, 148, 149, 150, 150, 151, 156, 173, 175, 177, 178, 180, 205, 208, 209, 230, 233, 238, 238, 246, 255, 265, 267, 270, 274, 293, 297, 299, 300, 312], "ζ = 1/2*": [26, 39, 39, 41, 41, 44, 50, 51, 52, 55, 57, 58, 64, 74, 76, 77, 79, 80, 82, 86, 103, 106, 115, 117, 121, 125, 126, 131, 131, 136, 143, 145, 145, 149, 151, 151, 156, 168, 180, 182, 183, 184, 204, 211, 220, 225, 232, 233, 239, 245, 249, 268, 268, 275, 281, 285, 287, 299, 302, 315], "ζ = 1": [26, 37, 37, 40, 41, 43, 44, 47, 47, 57, 60, 60, 70, 71, 73, 74, 76, 81, 84, 84, 104, 107, 115, 117, 121, 125, 126, 126, 134, 139, 142, 145, 145, 149, 151, 153, 157, 168, 175, 178, 185, 187, 204, 206, 224, 225, 232, 233, 238, 245, 250, 265, 274, 275, 278, 286, 289, 297, 300, 317]}, "(0, 0, ζ)": {"ζ = 0": [0, 0, 0, 41, 41, 41, 41, 41, 45, 46, 50, 53, 55, 71, 72, 73, 74, 76, 76, 78, 93, 96, 113, 119, 121, 124, 125, 127, 133, 134, 147, 148, 149, 150, 150, 151, 156, 173, 175, 177, 178, 180, 205, 208, 209, 230, 233, 238, 238, 246, 255, 265, 267, 270, 274, 293, 297, 299, 300, 312], "ζ = 1/4*": [8, 9, 23, 30, 30, 42, 44, 45, 48, 49, 53, 55, 61, 71, 72, 72, 73, 74, 84, 86, 87, 97, 102, 112, 113, 114, 135, 138, 139, 142, 147, 148, 148, 149, 150, 150, 158, 164, 167, 171, 187, 188, 205, 205, 209, 224, 238, 242, 244, 250, 258, 259, 266, 278, 279, 291, 295, 301, 302, 312], "ζ = 1/2": [18, 18, 19, 19, 39, 40, 43, 44, 51, 51, 52, 54, 71, 71, 72, 73, 78, 78, 79, 79, 96, 98, 101, 101, 105, 111, 141, 145, 145, 146, 146, 146, 147, 148, 150, 155, 156, 158, 164, 164, 195, 197, 197, 198, 212, 221, 247, 247, 247, 248, 251, 253, 283, 284, 288, 290, 292, 293, 307, 310]}}, "density_of_states": {"bin_width_cm-1": 20, "percent_of_modes": [0, 6, 14, 9, 6, 6, 6, 14, 5, 4, 5, 4, 7, 4, 6, 3]}, "mean_frequency_cm-1": 149, "mean_frequency_by_element_cm-1": {"Cs": 52, "Ti": 205, "Cl": 162}, "debye_temperature_of_the_mean_frequency_K": 285, "widest_gap_cm-1": 0, "zero_point_energy_meV_per_atom": 27.7, "vibrational_free_energy_meV_per_atom": {"50 K": 26, "100 K": 21, "200 K": -3, "298 K": -39, "600 K": -189, "1000 K": -449}, "vibrational_entropy_J_per_K_mol_atoms": {"50 K": 6.6, "100 K": 15.8, "200 K": 29.6, "298 K": 38.8, "600 K": 55.7, "1000 K": 68.4}, "isochoric_heat_capacity_J_per_K_mol_atoms": {"50 K": 9.7, "100 K": 17.0, "200 K": 22.2, "298 K": 23.6, "600 K": 24.6, "1000 K": 24.8}, "isochoric_specific_heat_at_298_K_J_per_g_K": 0.411, "mean_on_site_force_constant_N_per_m": {"Cs": 23, "Ti": 141, "Cl": 65}, "rms_displacement_along_one_axis_at_298_K_Å": null, "rms_displacement_along_one_axis_at_0_K_Å": null, "rms_displacement_by_axis_at_298_K_Å": null}, "structure": {"cell": {"a": 12.568, "b": 7.193, "c": 12.31, "beta": 90.12}, "sites": [["Cs", "4i", 0.333, 0, 0.1226], ["Cs", "4i", 0.3334, 0, 0.6267], ["Ti", "2a", 0, 0, 0], ["Ti", "2c", 0, 0, 0.5], ["Ti", "4i", 0.0004, 0, 0.2523], ["Cl", "4i", 0.1614, 0, 0.8741], ["Cl", "4i", 0.1628, 0, 0.3766], ["Cl", "8j", 0.0802, 0.2442, 0.1276], ["Cl", "8j", 0.0802, 0.2445, 0.6245]], "relaxed_in": "r²SCAN+U+rVV10 (U = 1.4 eV on Ti)", "starting_structure": "a calculated one from the Materials Project"}, "ground_state": {"method": "r²SCAN+U+rVV10", "program": "dft", "energy_above_hull_meV_per_atom": 0, "magnetic_order": "antiferromagnetic"}, "notes_on_the_results": {"notes": ["No Born charges could be had, so the LO–TO splitting is left out near Γ, and the top of each band of modes may be too low. So may the highest frequency, and any gap between the bands may be too wide or not be real.", "No mode is imaginary at the wavevectors that were calculated. Between them the interpolation dips to 9i cm⁻¹ in a few modes, which is probably its own error. Calculated directly at q = (3/8, 1/8, −1/8), where it gave 9i, the lowest mode is 18 cm⁻¹.", "The zone's boundary is listed only where a wave doubles the cell. The softest mode there has 48% of its kinetic energy on Cs, 38% on Cl and 15% on Ti, and moves the atoms mostly along a.", "The spectrum has no gap wider than 6 cm⁻¹.", "The displacements are unsettled and may be far off, and the sums at 50 to 200 K are less sure than the rest, since they rest on the longest waves, which the interpolation makes too soft.", "The forces are those of its calculated antiferromagnetic order at 0 K.", "Its d or f orbitals are ordered, and how its modes split depends on which of their states the search found.", "The dispersion's lines are in the reciprocal axes of the conventional cell, and run from Γ up to the wave that doubles the primitive cell. A point with * is interpolated, which is least sure for the lowest branches, and can make a real mode imaginary. The moments make some equivalent directions unlike. Each line is only one of those, and its indices don't say which. Here the interpolation may well make the lowest modes too soft. Without the LO–TO splitting, its longitudinal modes may be too low at ζ = 0, and any interpolated point is less sure.", "The remaining notes are on the crystal's structure and ground state.", "The crystal's relaxation began in space group P6_3/mmc with 10 atoms in the primitive cell, and didn't keep that symmetry."]}, "run_times": {"this_property": ["r²SCAN+U+rVV10 single point, 287 runs (spin-polarised): from 68 s (40 atoms, 48 k-points) to 9.4 min (80 atoms, 24 k-points) on 16 vCPUs, summing to 28 h.", "r²SCAN+U+rVV10 single point, 30 runs (320 atoms, 4 k-points, spin-polarised): 11 to 28 min each on 32 vCPUs, summing to 10 h.", "PBEsol+U single point, 5 runs (40 atoms, spin-polarised): from 14 s (8 k-points) to 82 s (40 k-points) on 16 vCPUs (AMD EPYC), summing to 2.8 min.", "PBEsol+U search for the lowest filling of the orbitals, 2 runs (40 atoms, 2 k-points, spin-polarised, light settings): 7.5 to 11 min each on 4 vCPUs (AMD EPYC).", "PBEsol+U relaxation, 2 runs (40 atoms, 8 k-points, spin-polarised): 18 s (2 steps) and 84 s (7 steps) on 16 vCPUs (AMD EPYC).", "PBEsol+U single point with band energies, 2 runs (40 atoms, 40 k-points, spin-polarised): 68 s (bands at 41 k-points) and 1.9 min (bands at 67 k-points) on 16 vCPUs (AMD EPYC).", "PBEsol+U DFPT permittivity and Born charges with their ground state (40 atoms, 8 k-points, 48-point k-mesh for the field's response in a reduced basis, spin-polarised): 13 min on 32 vCPUs (AMD EPYC).", "phonopy, phonon spectrum and thermal properties from given force constants (20 atoms): 3 s on 4 vCPUs (AMD EPYC).", "phonopy, phonon density of states from given force constants (20 atoms): 2 s on 4 vCPUs (AMD EPYC).", "phonopy, phonon dispersion from given force constants (20 atoms): 2 s on 4 vCPUs (AMD EPYC).", "Together these used 779 vCPU-hours."]}}